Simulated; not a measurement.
{"formula": "CuGeTeO6", "space_group": "C2/c", "property": "refractive index and optical absorption", "method": {"name": "r²SCAN by independent particles, moved to HSE06's gap, without excitons, local fields, phonons or spin–orbit coupling", "program": "dft", "known_error": "We have no test on magnets, and in our tests on 54 other crystals with direct gaps over 1.2 eV, it missed the refractive index measured below the gap by 3% on average."}, "notes": ["The onsets share the error of HSE06's gap. In our tests on nine magnetic oxides of copper, HSE06's gap was always wider than the measured one, by 1.4 eV on average.", "The remaining notes are on the crystal's structure and ground state.", "r²SCAN can choose the wrong magnetic order, or give one to a crystal that really has none."], "caution": "Some of these results are doubtful; see the notes after them.", "values": {"refractive_index_at_long_wavelengths": 1.95, "electronic_permittivity": 3.82, "refractive_index_at_589_nm": 2.0, "refractive_index_at_589_nm_by_polarisation": {"along b": 1.99, "nearly perpendicular to the ab plane": 1.99, "at 7° from a": 2.01}, "birefringence_at_long_wavelengths": 0.027, "birefringence_at_589_nm": 0.018, "abbe_number": 25, "onset_of_direct_absorption_at_1_per_μm_eV": 3.87, "onset_above_band_gap_eV": 0.05, "onset_of_direct_absorption_at_10_per_μm_eV": 3.93, "direct_absorption_at_589_nm_per_μm": 0, "efficiency_of_an_ideal_solar_cell_0.5_μm_thick_by_direct_absorption_percent": 0.1}, "structure": {"cell": {"a": 4.943, "b": 8.72, "c": 9.038, "beta": 91.68}, "sites": [["Cu", "4a", 0, 0, 0], ["Ge", "4e", 0, 0.3608, 0.25], ["Te", "4e", 0, 0.6926, 0.25], ["O", "8f", 0.1495, 0.4781, 0.8649], ["O", "8f", 0.182, 0.21, 0.361], ["O", "8f", 0.1826, 0.1509, 0.8696]], "relaxed_in": "r²SCAN", "starting_structure": "a calculated one from the Alexandria database"}, "ground_state": {"method": "r²SCAN", "program": "dft", "energy_above_hull_meV_per_atom": 36, "magnetic_order": "antiferromagnetic"}, "notes_on_the_results": {"notes": ["Every transition is moved up by 2.70 eV, which makes the least direct gap 3.87 eV, as in HSE06. The band gap in HSE06 is 3.82 eV, and without phonons nothing is absorbed between the two.", "The transition across r²SCAN's least direct gap is forbidden or nearly so: its Kane energy 2|p|²/m is under 0.01 eV. No transition at that point up to 3.0 eV higher has a mean Kane energy of 1 eV. But absorption is strong just above that gap, so the transition across the least direct gap doesn't describe the edge.", "Some polarisation reaches 1 per μm at 3.87 eV, and at 3.99 eV all of them do, a spread of 0.13 eV. The first polarisation lies at 34° from c and the last at 34° from a, 88° apart.", "Up to 11 eV, the mean ε₂, smoothed, has peaks of 3.2 at 4.0 eV, 1.6 at 4.6 eV and 2.3 at 6.7 eV.", "The shift exceeds the gap that it corrects, so the strength of the absorption near the edge is uncertain. Where that absorption is strong, the index is uncertain too, even at long wavelengths. In a magnet one shift for all transitions is crude, and those within an ion's own shell, which colour many such crystals, are missing. If p, d or f levels of Te form a band edge, spin–orbit coupling mixes them, which can brighten a weak or forbidden transition, though not one that parity forbids, and can shrink the spread between polarisations.", "The remaining notes are on the crystal's structure and ground state.", "The crystal's relaxation began in space group P-31c with 18 atoms in the primitive cell, and didn't keep that symmetry.", "Without a U, the gap in r²SCAN of a compound with moments on an open d shell can be several times too narrow."]}, "run_times": {"this_property": ["HSE06 single point with band energies (36 atoms, 20 k-points, bands at 8 k-points, spin-polarised): 2.6 min on 16 vCPUs (AMD EPYC).", "r²SCAN single point with independent-particle optics, 2 runs (36 atoms, 96 k-points, spin-polarised): 49 s (1 k-point for the optics, 44 empty bands) and 46 min (92 empty bands) on 16 vCPUs (AMD EPYC).", "Together these used 13 vCPU-hours."]}}